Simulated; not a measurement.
{"formula": "SrMnSbF", "space_group": "P4/nmm", "property": "lattice thermal conductivity", "of": {"temperature_K": 300}, "method": {"name": "the phonons' Boltzmann equation with three-phonon, four-phonon and isotope scattering but none by spins, and wave-like tunnelling between branches, on forces from r²SCAN", "program": "The DFT code, phono3py 4.13 and FourPhonon 1.3, with our own scripts for the force constants", "known_error": "In our test of r²SCAN near 300 K on 44 crystals that are bonded in three dimensions, it lay typically 13% above single crystals' measured values and 50% above polycrystals', and one in ten was off by a factor of 2. None of those was a metal or a magnet, or held hydrogen."}, "notes": ["The crystal is taken as perfectly ordered, and any mixing of its elements on one kind of site, as in a solid solution, would usually lower the conductivity, and greatly if their masses differ widely.", "The conductivity is a mean over directions, for the perfect lattice as it is at 0 K, whether or not that survives to this temperature.", "The force constants were fitted to the forces in 90 randomly displaced supercells, with Born charges found by perturbation theory with PBEsol+U, on the crystal as relaxed in that, with a U of 3.9 eV on Mn.", "The forces are those of the antiferromagnetic state that was calculated, at 0 K. Heat that the spins carry is left out, and so is their scattering of phonons. That scattering would lower the lattice's part, above all where the spins are disordered. In our test at 300 K, MnF₂, MnO and MnTe, and NiO and Fe₂O₃ with a U, came out at 0.7 to 1.4 times their measured conductivities, but Cr₂O₃ at 3.4 times.", "The strongest bonds set the cubic forces' share, which says little of a loosely held atom.", "The carriers' medians are weighted by the heat that each mode carries, and that of the free path needn't be the product of the other two. These medians follow whichever modes still carry the heat, so more scattering can raise them.", "Branches are counted from the lowest at each wavevector.", "The phonons' mesh has 1,183 wavevectors, and a listed mode's share of the heat is that of all its equivalent wavevectors together. The modes nearest Γ also stand for the longer waves that the mesh misses, so their shares, and those of the lowest frequencies, depend on the mesh.", "Tunnelling between branches is in the conductivity, and is left out of the shares of the heat and of the medians.", "The grains' walls are taken to scatter every phonon. The values by axis within one grain have the bulk crystal's tunnelling.", "The heat capacity and the diffusivity too are the vibrations' alone.", "Wavevectors q are in the reciprocal axes of the conventional cell.", "The values leave out spin–orbit coupling.", "The remaining notes are on the crystal's structure and ground state.", "r²SCAN can choose the wrong magnetic order, or give one to a crystal that really has none."], "caution": "The crystal's structure or ground state is in some doubt; see the notes after the results.", "structure": {"origin_choice": 2, "cell": {"a": 4.319, "c": 9.483}, "sites": [["Sr", "2c", 0.25, 0.25, 0.3639], ["Mn", "2a", 0.75, 0.25, 0], ["Sb", "2c", 0.25, 0.25, 0.8222], ["F", "2b", 0.75, 0.25, 0.5]], "relaxed_in": "r²SCAN", "starting_structure": "a calculated one from the Materials Project"}, "values": {"conductivity_W_per_m_K": 3.9, "conductivity_by_axis_W_per_m_K": {"a": 4.4, "b": 4.4, "c": 3.0}, "isotopically_pure_conductivity_W_per_m_K": 3.9, "conductivity_in_100_nm_grains_W_per_m_K": 2.7, "conductivity_by_axis_within_one_100_nm_grain_W_per_m_K": {"a": 3.2, "b": 3.2, "c": 1.9}, "frequency_below_which_heat_is_carried_in_100_nm_grains_cm-1": {"50%": 62, "90%": 164}, "percent_of_heat_by_the_lowest_three_branches_in_100_nm_grains": 56, "lattice_thermal_diffusivity_mm2_per_s": 2.2, "isochoric_heat_capacity_MJ_per_m3_K": 1.78, "heat_carriers": {"median_free_path_nm": 21, "median_speed_km_per_s": 2.0, "median_lifetime_ps": 11, "percent_of_heat_capacity_that_carries_half_the_heat": 2.0}, "frequency_below_which_heat_is_carried_cm-1": {"50%": 49, "90%": 117}, "percent_of_heat_by_frequency_cm-1": {"0 to 20": 14, "20 to 40": 26, "40 to 60": 21, "60 to 80": 16, "80 to 100": 10, "100 to 120": 4, "120 to 140": 1, "140 to 160": 1, "160 to 180": 2, "180 to 200": 1, "over 200": 5}, "percent_of_heat_by_branch": {"1": 24, "2": 17, "3": 26, "4": 5, "5": 7, "6": 4, "7 to 24": 16}, "modes_that_carry_the_most_heat": [{"branch": 3, "at": "q = (1/13, 0, 0)", "equivalent_wavevectors": 4, "frequency_cm-1": 25, "speed_km_per_s": 4.2, "lifetime_ps": 67, "percent_of_heat": 4.8}, {"branch": 1, "at": "q = (1/13, 0, 1/7)", "equivalent_wavevectors": 8, "frequency_cm-1": 16, "speed_km_per_s": 2.0, "lifetime_ps": 150, "percent_of_heat": 4.0}, {"branch": 3, "at": "q = (0, 0, 1/7)", "equivalent_wavevectors": 2, "frequency_cm-1": 17, "speed_km_per_s": 3.4, "lifetime_ps": 200, "percent_of_heat": 3.6}, {"branch": 2, "at": "q = (1/13, 1/13, 0)", "equivalent_wavevectors": 4, "frequency_cm-1": 22, "speed_km_per_s": 2.5, "lifetime_ps": 89, "percent_of_heat": 1.9}, {"branch": 3, "at": "q = (1/13, 0, 1/7)", "equivalent_wavevectors": 8, "frequency_cm-1": 32, "speed_km_per_s": 4.0, "lifetime_ps": 18, "percent_of_heat": 1.9}, {"branch": 1, "at": "q = (1/13, 0, 0)", "equivalent_wavevectors": 4, "frequency_cm-1": 13, "speed_km_per_s": 2.2, "lifetime_ps": 98, "percent_of_heat": 1.9}, {"branch": 3, "at": "q = (1/13, 1/13, 0)", "equivalent_wavevectors": 4, "frequency_cm-1": 33, "speed_km_per_s": 3.8, "lifetime_ps": 30, "percent_of_heat": 1.5}, {"branch": 1, "at": "q = (1/13, 0, 2/7)", "equivalent_wavevectors": 8, "frequency_cm-1": 23, "speed_km_per_s": 2.1, "lifetime_ps": 66, "percent_of_heat": 1.5}], "heat_capacity_weighted_anharmonic_linewidth_percent_of_frequency": 1.8, "cubic_forces_at_classical_thermal_displacements_percent_of_harmonic": 22, "four_phonon_percent_of_heat_carrying_phonons_scattering": 7, "tunnelling_percent_of_conductivity": 2}, "ground_state": {"method": "r²SCAN", "program": "dft", "energy_above_hull_meV_per_atom": 0, "magnetic_order": "antiferromagnetic"}, "notes_on_the_results": {"notes": ["The conductivity would be 9% higher without four-phonon scattering, and 4% lower in the relaxation-time approximation.", "Our own correction for the longest sound waves, which phono3py's mesh samples poorly, gives 10% of the conductivity.", "Tunnelling isn't calculated again for the mean values without four-phonon scattering, with one isotope of each element and in grains, but is held at 0.09 W/(m K).", "By the fitted force constants, the lowest optical mode at Γ is 73 cm⁻¹, moving the atoms mostly perpendicular to c, with 52% of its kinetic energy on Sr, 22% on Sb and 16% on Mn; and the lowest mode of the waves that double the cell, at Z, is 41 cm⁻¹, moving the atoms mostly perpendicular to c, with 64% of its kinetic energy on Sb and 33% on Mn.", "A separate calculation of its harmonic spectrum, by frozen waves, found no imaginary mode at its own wavevectors.", "The remaining notes are on the crystal's structure and ground state.", "Without a U, the gap in r²SCAN of a compound with moments on an open d shell can be several times too narrow."]}, "run_times": {"this_property": ["Drawing of randomly displaced supercells: 1 s on 4 vCPUs (Intel Xeon).", "r²SCAN single point, 94 runs (spin-polarised): from 12 s (24 atoms, 12 k-points) to 70 s (40 atoms, 3×3×3 k-mesh) on 16 vCPUs (AMD EPYC), summing to 33 min.", "PBEsol+U single point, 2 runs (8 atoms, spin-polarised): 12 s (64 k-points) and 18 s (216 k-points) on 4 vCPUs (AMD EPYC).", "PBEsol+U relaxation (8 atoms, 64 k-points, spin-polarised, 6 steps): 21 s on 4 vCPUs (AMD EPYC).", "PBEsol+U single point with band energies, 2 runs (8 atoms, 216 k-points, spin-polarised): 25 s (bands at 12 k-points) and 33 s (bands at 58 k-points) on 4 vCPUs (AMD EPYC).", "PBEsol+U DFPT permittivity and Born charges with their ground state (8 atoms, 128 k-points, 128-point k-mesh for the field's response in a reduced basis, 576-point k-mesh for the sum of the electric susceptibility, spin-polarised): 2.2 min on 16 vCPUs (AMD EPYC).", "phono3py and FourPhonon, phonon Boltzmann transport with three-phonon scattering and randomly sampled four-phonon processes, after a fit of force constants to given forces (8 atoms, 1,183 three-phonon q-points): 2.6 min on 16 vCPUs (AMD EPYC).", "Together these used 10 vCPU-hours."]}}